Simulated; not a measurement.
{"formula": "Sc3NiZn2", "space_group": "Cmmm", "property": "relaxed structure and formation energy", "method": {"name": "r²SCAN", "program": "dft", "known_error": "On alloys and other crystals with few anions or none in our tests, it missed measured formation enthalpies by 0.05 eV per atom and volumes by 1.5% on average. Its competing phases and elements may have used any of our builds. Put on one zero, their energies agreed within 0.13 meV per atom in nine of ten, but about one magnetic run in fifty ended in another state."}, "notes": ["A learned potential took the relaxation's first steps, and DFT finished it. No distortion of lower symmetry was looked for, except any that an order of spins or orbitals brings, so the crystal may be unstable against one.", "The hull is built from a list of measured and predicted phases of these elements, in the same method. Most of those were relaxed by a learned potential and then loosely by DFT, which in a few left the potential's cell as it was.", "In our tests the cohesive energies of 22 transition metals missed by 0.4 eV per atom on average, and a compound carries its elements' errors in proportion.", "The states at the Fermi level are averaged over about 0.1 eV.", "A label such as Sc1 counts that element's sites, in the structure's order.", "The formation energy is relative to hcp Sc (ferromagnetic in r²SCAN, unlike the real metal; the moments lower that metal by about 40 meV per Sc atom), ferromagnetic fcc Ni and hcp Zn."], "values": {"formation_energy_eV_per_atom": -0.419, "energy_above_hull_meV_per_atom": 9, "cohesive_energy_eV_per_atom": 3.7, "band_gap_eV": 0.0, "states_at_fermi_level_per_eV_per_atom": 0.66, "unenhanced_sommerfeld_coefficient_mJ_per_K2_per_mol_of_atoms": 1.57, "density_g_per_cm3": 5.14, "volume_Å3_per_atom": 17.45, "magnetic_order": "none", "dimensions_of_bonding": 3, "is_polar": false, "nearest_neighbours_Å": {"Sc–Ni": 2.7, "Sc–Zn": 2.85}, "neighbours": {"Sc1": "4 Ni at 2.84 Å, 4 Zn at 2.90 Å and 6 Sc (4 at 3.17 and 2 at 3.26 Å)", "Sc2": "2 Ni at 2.70 Å, 6 Zn (4 at 2.85 and 2 at 2.86 Å) and 6 Sc (2 at 3.17, 2 at 3.26 and 2 at 3.49 Å)", "Ni": "8 Sc (4 at 2.70 and 4 at 2.84 Å)", "Zn": "8 Sc (4 at 2.85, 2 at 2.86 and 2 at 2.90 Å) and 4 Zn (2 at 3.14 and 2 at 3.26 Å)"}, "shortest_distances_of_other_pairs_Å": {"Ni–Ni": 3.26, "Ni–Zn": 3.34}, "lowest_mixture_of_other_formulas": [{"formula": "Sc2NiZn", "space_group": "P4/mmm", "share_of_atoms": 0.667, "formation_energy_eV_per_atom": -0.438, "structure_is_from": "Alexandria"}, {"formula": "ScZn", "space_group": "Pm-3m", "share_of_atoms": 0.333, "formation_energy_eV_per_atom": -0.407, "structure_is_from": "the Materials Project"}], "energy_above_that_mixture_meV_per_atom": 9}, "structure": {"cell": {"a": 4.653, "b": 13.805, "c": 3.26}, "sites": [["Sc", "2a", 0, 0, 0], ["Sc", "4i", 0, 0.3441, 0], ["Ni", "2c", 0.5, 0, 0.5], ["Zn", "4j", 0, 0.1738, 0.5]], "relaxed_in": "r²SCAN", "before_relaxation": {"source": "a calculated one from the Alexandria database", "space_group": "Cmmm", "cell": {"a": 4.682, "b": 13.89, "c": 3.288}, "sites": [["Sc", "2a", 0, 0, 0], ["Sc", "4i", 0, 0.3444, 0], ["Ni", "2c", 0.5, 0, 0.5], ["Zn", "4j", 0, 0.1742, 0.5]]}}, "notes_on_the_results": {"notes": ["Another structure of this formula, one from Alexandria in space group P4/mmm, lies 6 meV per atom below the crystal. That structure has a formation energy of −0.425 eV per atom and 17.5 Å³ per atom, and is listed with 6 atoms in its primitive cell. On its own mesh of k-points, that structure's gap is zero in r²SCAN.", "No lower state came from starting with parallel or opposed spins."]}, "run_times": {"relaxation_and_ground_state": ["The learned potential PET-OMat, first guess at the structure, which DFT may not use (6 atoms): 9 s on 4 vCPUs (AMD EPYC).", "r²SCAN single point, 10 runs: from 8 s (6 atoms, 320 k-points, light settings) to 45 s (12 atoms, 160 k-points, spin-polarised, light settings) on 4 vCPUs (Intel Xeon), summing to 3.4 min.", "r²SCAN single point, 2 runs (12 atoms, spin-polarised, light settings): 9 s (192 k-points) and 31 s (168 k-points) on 16 vCPUs.", "r²SCAN relaxation (6 atoms, 360 k-points, 5 steps): 17 s on 4 vCPUs (Intel Xeon).", "r²SCAN relaxation (6 atoms, 864 k-points, 5 steps): 6 s on 16 vCPUs (AMD EPYC).", "r²SCAN single point with band energies (6 atoms, 432 k-points, bands at 318 k-points): 4 s on 16 vCPUs (AMD EPYC).", "Together these used 28 vCPU-minutes."]}}